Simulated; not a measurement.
{"formula": "AuGaAl", "space_group": "P4_2/mmc", "property": "optical response and colour of a metal", "method": {"name": "r²SCAN", "program": "dft", "known_error": "In our tests on 21 metals, its reflectance near 633 nm missed the measured one by 4 percentage points in the median, but by 19 to 28 in copper, TiN and AuAl₂, and in an earlier test by 38 in VN."}, "notes": ["The spectrum is that of independent particles, without local fields or spin–orbit coupling. The free electrons' damping isn't calculated, but taken as 0.1 eV. The transitions between bands are smeared by 0.1 eV, and their lifetimes, which would smooth peaks and dips, are left out.", "A reflectance is a flat surface's at normal incidence, and the colour is that of its mirror reflection in daylight. They and ε are means over polarisations. The film is free-standing and has that mean ε, and the sunlight is AM1.5G. The sphere is far smaller than the wavelength, and a value for a range is a mean over photon energy. The dip is the lowest clear local minimum from 390 to 750 nm, and its place is only rough.", "r²SCAN puts the filled d bands of Au too high, so any transitions from them begin too low, in a true metal by some tenths of an eV.", "The lowest plasmon is taken as the first energy at which ε₁ rises through zero with an ε₂ under 2, or under 5 if that zero is sharp. The strongest peak of energy loss can lie far higher. Over 8 eV ε₁ often grazes zero, so the plasmon can be many eV wide, and another zero could have counted. Its energy hasn't been tested against measurement."], "structure": {"cell": {"a": 4.251, "c": 6.071}, "sites": [["Au", "2c", 0, 0.5, 0], ["Ga", "2e", 0, 0, 0.25], ["Al", "2f", 0.5, 0.5, 0.25]], "relaxed_in": "r²SCAN", "starting_structure": "a calculated one from the Open Quantum Materials Database"}, "values": {"unscreened_plasma_energy_of_free_electrons_eV": 7.84, "least_unscreened_plasma_energy_over_polarisations_eV": 7.68, "polarisation_of_plasmon_and_onset": "none, as they are those of the mean ε", "lowest_plasmon_eV": 15.15, "interband_onset_eV": null, "reflectance_percent": {"450 nm": 61, "550 nm": 43, "633 nm": 46, "650 nm": 52}, "permittivity_at_633_nm": {"ε1": -2.4, "ε2": 7.6}, "dip_in_reflectance": {"wavelength_nm": 590, "reflectance_percent": 37}, "interband_ε2": {"0.5 eV": 35, "0.75 eV": 14, "1 eV": 8.1, "1.25 eV": 6.5, "1.5 eV": 6.0, "2 eV": 7.1, "3 eV": 14, "5 eV": 5.8}, "plasmonic_quality_−ε1/ε2_at_633_nm": 0.31, "colour_CIELAB": {"L*": 72, "a*": 3, "b*": -16, "C*": 16}, "sunlight_absorbed_by_an_opaque_piece_percent": 29, "daylight_through_a_10_nm_film_percent": 33, "width_of_hyperbolic_range_eV": 0.0, "absorption_of_a_small_sphere_in_water_um2_per_um3": {"400 to 700 nm": 17, "700 to 1350 nm": 4.4}, "mean_interband_ε2_from_800_to_2500_nm": 12}, "ground_state": {"method": "r²SCAN", "program": "dft", "energy_above_hull_meV_per_atom": 16, "magnetic_order": "none"}, "notes_on_the_results": {"notes": ["The free electrons' plasma energy is 7.84 eV (7.9 across c and 7.7 along c). The mean ε₁ first rises through zero at 2.03 eV, but with an ε₂ of 8.1 that is too damped to count as a plasmon. The lowest zero that is sharp, or has little loss, is the plasmon at 15.15 eV.", "Up to 8 eV, the mean ε₂ of the transitions between bands has a local peak of 23 at 2.6 eV. It is already over 1 at 0.3 eV, the lowest energy that is looked at, so no onset is given. A clear window, in which it stays under 1 just above the plasmon, is looked for only where the plasmon lies under 5 eV.", "At 633 nm, depending on the polarisation, it reflects 47% across c and 44% along c, a contrast of 2 points by the unrounded values.", "Between 0.5 and 5 eV, a small sphere of it in water absorbs with its most prominent peak at 1.92 eV, where its cross-section for each volume is 28 μm² per μm³ and ε is −3.7 + 7.2i for the polarisation that absorbs most. By 5 eV that cross-section has risen further, to 91. The sphere's plasmon needs ε₁ near −3.5 and a small ε₂.", "From 2.47 eV to 2.63 eV, ε₁ is negative for one polarisation and positive for another. But to count as hyperbolic it has to be larger in size than ε₂ in both, and no such range is 0.05 eV wide. Within that stretch it comes nearest at 2.54 eV, where ε is 2.8 + 21i across c and −4.0 + 26i along c.", "The remaining notes are on the crystal's structure and ground state.", "The crystal lies 16 meV per atom above another structure of this formula, one from OQMD in space group P4/nmm."]}, "run_times": {"this_property": ["r²SCAN single point with independent-particle optics (6 atoms, 490 k-points, 245-point k-mesh for the optics, 69 bands, k·p interpolation between the k-points): 53 s on 4 vCPUs (Intel Xeon)."]}}